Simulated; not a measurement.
{"formula": "CuScAs2O7", "space_group": "C2", "property": "Seebeck coefficient against doping and temperature", "of": {"carriers": "holes"}, "method": {"name": "Boltzmann equation at a constant relaxation time, on HSE06's bands with spin–orbit coupling, as our own script fitted them to its levels and r²SCAN's", "program": "The DFT code and BoltzTraP2 26.3.1", "known_error": "In our tests on 16 doped crystals with gaps under 1 eV in r²SCAN, it missed 66 measured coefficients by 20 μV/K in the median, and nine in ten by under 70."}, "notes": ["BoltzTraP2 interpolated the bands from 218 k-points that symmetry leaves distinct, and misses further points near the edges by about 1 meV.", "Each mass is that of one parabolic band with as many holes and the same conductivity or Seebeck coefficient.", "While one sign of carrier conducts, the coefficient depends on how the relaxation time changes with energy, and not on its length. The second set of values has scattering in proportion to the density of states, which in doped crystals missed measurements by more, nearly always falling short, and sometimes had the wrong sign.", "Doping only moves the Fermi level in the static crystal's bands, which is crude at 10²¹ per cm³. Phonon drag and polarons are left out, and whether the crystal can be so doped or so heated isn't calculated.", "The remaining notes are on the crystal's structure and ground state.", "r²SCAN binds monovalent Cu in oxides too weakly against divalent Cu and the metal, by about 0.1 eV for each Cu atom in our test against measurement. So it makes Cu₂O unstable against CuO and Cu, though the real one is stable.", "r²SCAN puts Cu's and Ag's filled d levels too high, so such a compound's gap is typically 0.8 to 1.5 eV too narrow, and can close."], "caution": "Some of these results are doubtful; see the notes after them.", "structure": {"cell": {"a": 6.86, "b": 8.476, "c": 4.922, "beta": 103.93}, "sites": [["Cu", "2a", 0, 0, 0], ["Sc", "2a", 0, 0.6251, 0], ["As", "4c", 0.2104, 0.2865, 0.4104], ["O", "2b", 0, 0.2044, 0.5], ["O", "4c", 0.1155, 0.8075, 0.2853], ["O", "4c", 0.1559, 0.4624, 0.2656], ["O", "4c", 0.246, 0.1485, 0.1795]], "relaxed_in": "r²SCAN", "starting_structure": "a calculated one from the Open Quantum Materials Database"}, "values": {"net_doping_per_cm3": [1e+18, 1e+19, 1e+20, 1e+21], "seebeck_coefficient_microvolt_per_K": {"300 K": [749, 551, 353, 158], "600 K": [795, 596, 398, 197], "900 K": [810, 611, 412, 210]}, "seebeck_coefficient_with_scattering_by_density_of_states_microvolt_per_K": {"300 K": [701, 503, 307, 125], "600 K": [770, 571, 373, 175], "900 K": [795, 597, 398, 197]}, "seebeck_coefficient_by_axis_microvolt_per_K": {"best conducting": {"300 K": [752, 553, 355, 160], "600 K": [796, 598, 399, 198], "900 K": [810, 611, 413, 210]}, "second": {"300 K": [747, 549, 351, 157], "600 K": [794, 595, 397, 196], "900 K": [809, 610, 411, 209]}, "third": {"300 K": [714, 515, 318, 133], "600 K": [789, 591, 393, 198], "900 K": [814, 616, 417, 217]}}, "conductivity_over_relaxation_time_1e18_per_ohm_m_s": {"300 K": [0.0058, 0.058, 0.57, 5.3], "600 K": [0.0039, 0.039, 0.39, 3.6], "900 K": [0.0029, 0.028, 0.28, 2.6]}, "conductivity_over_relaxation_time_by_axis_1e18_per_ohm_m_s": {"best conducting": {"300 K": [0.01, 0.1, 0.99, 9.3], "600 K": [0.007, 0.07, 0.69, 6.4], "900 K": [0.005, 0.05, 0.5, 4.6]}, "second": {"300 K": [0.0068, 0.068, 0.68, 6.2], "600 K": [0.0046, 0.046, 0.46, 4.2], "900 K": [0.0033, 0.033, 0.33, 3.1]}, "third": {"300 K": [0.00042, 0.0042, 0.041, 0.32], "600 K": [0.00025, 0.0025, 0.024, 0.22], "900 K": [0.00018, 0.0018, 0.018, 0.16]}}, "fermi_level_below_the_valence_band_top_eV": {"300 K": [-0.16, -0.11, -0.04, 0.03], "600 K": [-0.39, -0.27, -0.15, -0.02], "900 K": [-0.62, -0.44, -0.26, -0.08]}, "conductivity_mass_in_electron_masses": {"300 K": [4.9, 4.9, 4.9, 5.4], "600 K": [7.1, 7.1, 7.2, 7.8], "900 K": [9.9, 9.9, 10, 11]}, "seebeck_mass_in_electron_masses": {"300 K": [7.2, 7.2, 7.2, 6.6], "600 K": [5.2, 5.2, 5.1, 4.7], "900 K": [3.9, 3.9, 3.8, 3.5]}, "highest_power_factor_over_relaxation_time_1e10_W_per_m_K2_s": {"300 K": 13, "600 K": 14, "900 K": 12}, "doping_at_that_power_factor_per_cm3": {"300 K": 8e+20, "600 K": 1e+21, "900 K": 1e+21}, "seebeck_coefficient_at_that_power_factor_microvolt_per_K": {"300 K": 177, "600 K": 197, "900 K": 210}, "gap_of_these_bands_eV": 2.11}, "ground_state": {"method": "r²SCAN", "program": "dft", "energy_above_hull_meV_per_atom": 60, "magnetic_order": "none"}, "notes_on_the_results": {"notes": ["The bands are r²SCAN's, corrected by a fit to HSE06's own levels at 44 k-points. Near the edges the fit misses a point that is left out of it by about 1 meV, on average.", "The bands have a gap of 2.11 eV, against a gap of 0.56 eV in r²SCAN with spin–orbit coupling.", "Within 0.3 eV of their top, the valence bands have maxima at the zone-boundary point k = (0, 0, 0.5) (one valley) and at the zone-boundary point k = (0, 1, 0) (one valley, in one spin–orbit branch, 0.01 eV lower). Here k is in the reciprocal axes of the conventional cell. Valleys with a barrier of under 15 meV between them count as one. Where the coupling parts the spins, a valley that is named for a point may lie beside it.", "The values without an axis are for grains of all orientations side by side. In so low a symmetry the axes are the conductivity's principal ones, which are found anew at each doping and temperature. It can conduct under 5% as well along the third as it does at best, so the coefficient there is of little use.", "The highest power factor is sought among the dopings of 10¹⁷ to 10²¹ per cm³ that give the coefficient the carriers' own sign, and leave the Fermi level within 0.5 eV of the gap. At 600 and 900 K it is still rising at one of those limits."]}, "run_times": {"this_property": ["r²SCAN+SOC single point with band energies, 5 runs (11 atoms, 144 k-points): from 22 s (bands at 14 k-points) to 51 s (bands at 121 k-points) on 16 vCPUs (Intel Xeon), summing to 3.1 min.", "Gaussian-process model of a hybrid's correction to the bands, 3 runs: 1 to 3 s each on 4 vCPUs (AMD EPYC), summing to 6 s.", "HSE06+SOC single point with band energies, 2 runs (11 atoms, 36 k-points, light settings): 91 s (bands at 12 k-points) and 3.5 min (bands at 18 k-points) on 16 vCPUs (Intel Xeon).", "BoltzTraP2, band interpolation and Boltzmann transport (11 atoms, 12 bands, 218 irreducible k-points): 10 s on 4 vCPUs (AMD EPYC).", "BoltzTraP2, band interpolation and search for valleys (11 atoms, 12 bands, 218 irreducible k-points): 3 s on 4 vCPUs (AMD EPYC).", "Together these used 2.2 vCPU-hours."]}}